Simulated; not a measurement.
{"formula": "Sr3MnSn2O9", "space_group": "P-3m1", "property": "surface energy and band edges", "of": {"face": "(1 0 -1 0)", "terminations": ["half a plane of O, with SrMnO at 0.78 Å beneath it as cut", "half a plane of O, with SrSnO at 0.82 Å, 2 O at 1.65 Å and SrSnO at 2.48 Å beneath it as cut"]}, "method": {"name": "r²SCAN+U (U = 1.7 eV on Mn) on a slab, with HSE06 for the band edges that are marked so", "program": "dft", "known_error": "Magnets with a gap are untested, and on ten faces of other crystals ionisation energies were on average 0.8 eV too low in r²SCAN and 0.4 eV off in HSE06, and up to 1.7 and 1.1 too low. No slab in those tests had a U."}, "notes": ["The slab was started in the crystal's magnetic order, and no other was tried at the face.", "The band edges are the crystal's own, and leave out the face's states in the gap, which either side may hold.", "The moments are sizes, for each element's outermost atoms, however deep those lie. Each is within a sphere whose radius is about 0.4 of its atom's shortest bond, so a change in that bond at the face changes the value by that alone.", "The cut leaves half of one plane on each side, and a face that ends in a whole plane can have very different values.", "The cut breaks 25.9 Sr–O (2.77 to 2.84 Å), 5.2 Mn–O (1.91 Å) and 5.2 Sn–O (2.01 to 2.04 Å) bonds per nm², for the two new faces together.", "The slab's two sides differ, so its energy and stress are their means, and any pair of numbers is in the order of the terminations.", "With a U, the d or f electrons at a face may have several states, and no other was sought.", "The slab is bare and stoichiometric. A learned potential (PET-OMat) chose its cut and starting positions, from which r²SCAN+U relaxed it, with its middle held. A reconstruction may have been missed.", "The values leave out spin–orbit coupling.", "The remaining notes are on the crystal's structure and ground state.", "In our tests on oxides, the gap in r²SCAN with a U missed measured ones by 0.5 eV on average, and was about as often too wide as too narrow.", "r²SCAN+U can choose the wrong magnetic order, or give one to a crystal that really has none."], "caution": "Some of these results are doubtful; see the notes after them.", "values": {"mean_surface_energy_J_per_m2": 1.32, "ionisation_energy_eV": [6.24, 6.94], "electron_affinity_eV": [4.71, 5.41], "ionisation_energy_hse06_eV": [6.99, 7.77], "electron_affinity_hse06_eV": [4.41, 5.19], "filled_surface_states_above_valence_top_eV": 0.5, "mean_tensile_surface_stress_averaged_over_directions_N_per_m": 0.7, "outer_atoms_move_out_from_slab_middle_A": [{"O": 0.28}, {"O": 0.47}], "moment_within_spheres_of_topmost_atoms_μB": [{"Mn": 2.34}, {"Mn": 2.61}], "their_moment_within_spheres_in_the_crystal_μB": [{"Mn": 2.6}, {"Mn": 2.6}]}, "structure": {"cell": {"a": 5.617, "c": 6.883}, "sites": [["Sr", "1a", 0, 0, 0], ["Sr", "2d", "1/3", "2/3", 0.3381], ["Mn", "1b", 0, 0, 0.5], ["Sn", "2d", "1/3", "2/3", 0.8263], ["O", "3e", 0.5, 0, 0], ["O", "6i", 0.1606, 0.8394, 0.6588]], "relaxed_in": "r²SCAN+U (U = 1.7 eV on Mn)", "starting_structure": "a calculated one from the Alexandria database", "slab": {"atoms": 90, "thickness_A": 29.2, "surface_cell": {"a": 5.62, "b": 6.88, "gamma": 90.0}}}, "ground_state": {"method": "r²SCAN+U", "program": "dft", "energy_above_hull_meV_per_atom": 42, "magnetic_order": "antiferromagnetic"}, "notes_on_the_results": {"notes": ["Relaxing moves O atoms by up to 1.3 Å, so the values are of a face that has rearranged, and may no longer end as it was cut.", "Relaxed in a learned potential, the crystal itself gains a little by distorting, which may have lowered this surface energy by up to 0.08 J/m².", "The surface stress isn't converged with thickness: a thinner slab gives 0.3 N/m."]}, "run_times": {"this_property": ["The learned potential PET-OMat, first guess at the structure, which DFT may not use (30 atoms): 8 s on 4 vCPUs (AMD EPYC).", "The learned potential PET-OMat, screening and relaxations of candidate slabs, 4 runs: from 98 s (at most 96 atoms, 1 face) to 5.5 min (at most 200 atoms, 4 faces) on 16 vCPUs, summing to 15 min.", "r²SCAN+U single point, 16 runs (spin-polarised): from 12 s (30 atoms, 40 k-points) to 16 min (150 atoms, 12 k-points, cell with vacuum) on 16 vCPUs, summing to 49 min.", "r²SCAN+U single point (150 atoms, 35 k-points, spin-polarised, cell with vacuum): 14 min on 32 vCPUs (AMD EPYC).", "r²SCAN+U relaxation in a fixed cell, 6 runs (spin-polarised, cell with vacuum): from 81 s (90 atoms, 4 k-points, 6 steps) to 12 min (150 atoms, 6 k-points, 10 steps) on 16 vCPUs (Intel Xeon), summing to 29 min.", "r²SCAN+U single point with band energies, 3 runs (spin-polarised, cell with vacuum): from 7.8 min (90 atoms, 8 k-points, bands at 22 k-points) to 18 min (150 atoms, 12 k-points, bands at 17 k-points) on 16 vCPUs (Intel Xeon), summing to 36 min.", "r²SCAN+U single point with band energies (30 atoms, 18 k-points, bands at 1 k-point, spin-polarised): 34 s on 4 vCPUs (Intel Xeon).", "HSE06 single point with band energies (30 atoms, 18 k-points, bands at 4 k-points, spin-polarised): 53 s on 16 vCPUs (AMD EPYC).", "HSE06 single point, 3 runs (spin-polarised, cell with vacuum): from 4.0 min (60 atoms, 6 k-points) to 13 min (90 atoms, 4 k-points) on 16 vCPUs, summing to 22 min.", "Together these used 48 vCPU-hours.", "These runs were for 3 cuts of its faces together."]}}